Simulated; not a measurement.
{"formula": "AgGa3As2Se2", "space_group": "P-4m2", "property": "lattice thermal conductivity", "of": {"temperature_K": 300}, "method": {"name": "the phonons' Boltzmann equation with three-phonon, four-phonon and isotope scattering, and wave-like tunnelling between branches, on forces from r²SCAN", "program": "The DFT code, phono3py 4.13 and FourPhonon 1.3, with our own scripts for the force constants", "known_error": "In our test of r²SCAN near 300 K on 44 crystals that are bonded in three dimensions, it lay typically 13% above single crystals' measured values and 50% above polycrystals', and one in ten was off by a factor of 2."}, "notes": ["The crystal is taken as perfectly ordered, and any mixing of its elements on one kind of site, as in a solid solution, would usually lower the conductivity, and greatly if their masses differ widely.", "The conductivity is a mean over directions, for the perfect lattice as it is at 0 K, whether or not that survives to this temperature.", "The force constants were fitted to the forces in 140 randomly displaced supercells, with Born charges found by perturbation theory with r²SCAN.", "The strongest bonds set the cubic forces' share, which says little of a loosely held atom.", "The carriers' medians are weighted by the heat that each mode carries, and that of the free path needn't be the product of the other two. These medians follow whichever modes still carry the heat, so more scattering can raise them.", "The carriers' speed along a direction is only its part that way, and the figures that name no direction are of the mean.", "Branches are counted from the lowest at each wavevector.", "The phonons' mesh has 1,445 wavevectors, and a listed mode's share of the heat is that of all its equivalent wavevectors together. The modes nearest Γ also stand for the longer waves that the mesh misses, so their shares, and those of the lowest frequencies, depend on the mesh. The four-phonon rates are sampled at random, so the lifetime and share of a mode that is scattered mostly that way can be far off.", "Tunnelling between branches is in the conductivity, and is left out of the shares of the heat and of the medians.", "The grains' walls are taken to scatter every phonon. The values by axis within one grain have the bulk crystal's tunnelling.", "An element's sites are numbered in the order in which the structure lists them.", "Wavevectors q are in the reciprocal axes of the conventional cell.", "The remaining notes are on the crystal's structure and ground state.", "r²SCAN puts Cu's and Ag's filled d levels too high, so such a compound's gap is typically 0.6 to 1.1 eV too narrow, and can close."], "values": {"conductivity_W_per_m_K": 2.3, "conductivity_by_axis_W_per_m_K": {"a": 2.9, "b": 2.9, "c": 0.93}, "isotopically_pure_conductivity_W_per_m_K": 2.3, "conductivity_in_100_nm_grains_W_per_m_K": 1.8, "conductivity_by_axis_within_one_100_nm_grain_W_per_m_K": {"a": 2.4, "b": 2.4, "c": 0.57}, "frequency_below_which_heat_is_carried_in_100_nm_grains_cm-1": {"50%": 73, "90%": 181}, "percent_of_heat_by_the_lowest_three_branches_in_100_nm_grains": 22, "lattice_thermal_diffusivity_mm2_per_s": 1.4, "isochoric_heat_capacity_MJ_per_m3_K": 1.64, "heat_carriers": {"median_free_path_nm": 13, "median_speed_km_per_s": 1.7, "median_lifetime_ps": 7.7, "percent_of_heat_capacity_that_carries_half_the_heat": 4.1}, "heat_carriers_along_the_best_direction": {"median_speed_km_per_s": 1.4, "median_lifetime_ps": 7.2, "percent_of_heat_capacity_that_carries_half_the_heat": 2.8}, "heat_carriers_along_the_worst_direction": {"median_speed_km_per_s": 1.8, "median_lifetime_ps": 36, "percent_of_heat_capacity_that_carries_half_the_heat": 0.07}, "frequency_below_which_heat_is_carried_cm-1": {"50%": 65, "90%": 156}, "percent_of_heat_by_frequency_cm-1": {"0 to 25": 21, "25 to 50": 15, "50 to 75": 25, "75 to 100": 22, "100 to 125": 4, "125 to 150": 2, "150 to 175": 2, "175 to 200": 2, "200 to 225": 1, "225 to 250": 3, "over 250": 2}, "percent_of_heat_by_branch": {"1": 8, "2": 13, "3": 11, "4": 14, "5": 13, "6": 10, "7 to 24": 31}, "modes_that_carry_the_most_heat": [{"branch": 2, "at": "q = (1/17, 0, 0)", "equivalent_wavevectors": 4, "frequency_cm-1": 12, "speed_km_per_s": 2.4, "lifetime_ps": 150, "percent_of_heat": 4.1}, {"branch": 3, "at": "q = (0, 0, 1/5)", "equivalent_wavevectors": 2, "frequency_cm-1": 23, "speed_km_per_s": 4.2, "lifetime_ps": 42, "percent_of_heat": 2.1}, {"branch": 1, "at": "q = (1/17, 0, 1/5)", "equivalent_wavevectors": 8, "frequency_cm-1": 15, "speed_km_per_s": 1.8, "lifetime_ps": 68, "percent_of_heat": 2.0}, {"branch": 1, "at": "q = (1/17, 0, 0)", "equivalent_wavevectors": 4, "frequency_cm-1": 9, "speed_km_per_s": 1.8, "lifetime_ps": 110, "percent_of_heat": 1.8}, {"branch": 3, "at": "q = (1/17, 0, 0)", "equivalent_wavevectors": 4, "frequency_cm-1": 21, "speed_km_per_s": 3.7, "lifetime_ps": 26, "percent_of_heat": 1.7}, {"branch": 2, "at": "q = (1/17, 0, 1/5)", "equivalent_wavevectors": 8, "frequency_cm-1": 16, "speed_km_per_s": 1.9, "lifetime_ps": 44, "percent_of_heat": 1.5}, {"branch": 2, "at": "q = (0, 0, 1/5)", "equivalent_wavevectors": 2, "frequency_cm-1": 13, "speed_km_per_s": 2.0, "lifetime_ps": 95, "percent_of_heat": 1.1}, {"branch": 1, "at": "q = (0, 0, 1/5)", "equivalent_wavevectors": 2, "frequency_cm-1": 13, "speed_km_per_s": 2.0, "lifetime_ps": 95, "percent_of_heat": 1.1}], "heat_capacity_weighted_anharmonic_linewidth_percent_of_frequency": 2.9, "cubic_forces_at_classical_thermal_displacements_percent_of_harmonic": 19, "four_phonon_percent_of_heat_carrying_phonons_scattering": 23, "tunnelling_percent_of_conductivity": 5}, "structure": {"cell": {"a": 3.992, "c": 11.979}, "sites": [["Ag", "1a", 0, 0, 0], ["Ga", "1d", 0, 0, 0.5], ["Ga", "2f", 0.5, 0.5, 0.2637], ["As", "2g", 0, 0.5, 0.3815], ["Se", "2g", 0, 0.5, 0.855]], "relaxed_in": "r²SCAN", "starting_structure": "a calculated one, made by putting other elements into a structure from the Materials Project or the Crystallography Open Database and relaxing it with the learned potential PET-OMat"}, "ground_state": {"method": "r²SCAN", "program": "dft", "energy_above_hull_meV_per_atom": 16, "magnetic_order": "none"}, "notes_on_the_results": {"notes": ["The conductivity would be 38% higher without four-phonon scattering, and 2% lower in the relaxation-time approximation.", "Our own correction for the longest sound waves, which phono3py's mesh samples poorly, gives 7% of the conductivity.", "Tunnelling isn't calculated again for the mean values without four-phonon scattering, with one isotope of each element and in grains, but is held at 0.11 W/(m K).", "By the fitted force constants, the lowest optical mode at Γ is 32 cm⁻¹, moving the atoms mostly perpendicular to c, with 57% of its kinetic energy on Ag, 21% on Se and 14% on Ga (11% on Ga2); and the lowest mode of the waves that double the cell, at Z, is 22 cm⁻¹, moving the atoms mostly perpendicular to c, with 40% of its kinetic energy on Ag, 23% on Se, 21% on Ga (14% on Ga2) and 16% on As. Under 40 cm⁻¹ the fit can be off by tens of cm⁻¹, and can hide a weak instability.", "A separate calculation of its harmonic spectrum, by frozen waves, found no imaginary mode at its own wavevectors."]}, "run_times": {"this_property": ["Drawing of randomly displaced supercells: 1 s on 4 vCPUs (AMD EPYC).", "r²SCAN single point, 116 runs: from 22 s (24 atoms, 24 k-points) to 6.2 min (40 atoms, 48 k-points) on 4 vCPUs, summing to 2.5 h.", "r²SCAN single point, 28 runs: from 12 s (32 atoms, 18 k-points) to 51 s (40 atoms, 18 k-points) on 16 vCPUs, summing to 11 min.", "r²SCAN DFPT permittivity and Born charges with their ground state (8 atoms, 196 k-points, further k-points of its own for the field's response): 2.4 min on 4 vCPUs (AMD EPYC 9R45).", "phono3py and FourPhonon, phonon Boltzmann transport with three-phonon scattering and randomly sampled four-phonon processes, after a fit of force constants to given forces (8 atoms, 1,445 three-phonon q-points): 3.2 min on 16 vCPUs (Intel Xeon).", "Together these used 14 vCPU-hours."]}}